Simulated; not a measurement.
{"formula": "Na2CaP2S6·8H2O", "space_group": "C2/c", "property": "point defect", "of": {"defect": "F on O's site", "site": ["O", "8f", 0.0074, 0.0422, 0.6469]}, "method": {"name": "r²SCAN+rVV10 supercell at one k-point, searched from several starting structures in PBEsol, corrected for its size, and set against HSE06's band edges", "program": "VASP 6.6.1, with our DFT code for the band edges and the permittivity, and pydefect 0.10.1 for the correction"}, "notes": ["Charges from +1 to −1 were calculated, in a supercell of 70 atoms whose images lie 8.6 Å apart. There, at one mean-value k-point, away from Γ, VASP relaxed 14 defect structures with PBEsol, and then, with r²SCAN+rVV10, the best at each charge that the defect held. A relaxation stops, often at its first step in the second functional, once it is predicted to gain under 4 meV more in the first or 8 meV in the second, and that gain is counted. One that runs out of steps may have up to 50 meV left. The size correction (after Kumagai and Oba) uses a static permittivity of 5.4 to 5.9 by axis. Of the four sites that O has, only three were calculated.", "The remaining notes are on the crystal's structure and ground state.", "The gap in r²SCAN+rVV10 is typically 20 to 30% too narrow, by our tests."], "caution": "Some of these results are doubtful; see the notes after them.", "structure": {"cell": {"a": 14.459, "b": 9.22, "c": 14.057, "beta": 115.59}, "sites": [["Na", "4c", 0.25, 0.25, 0], ["Na", "4e", 0, 0.1712, 0.25], ["Ca", "4e", 0, 0.7468, 0.25], ["H", "8f", 0.0384, 0.3098, 0.9726], ["H", "8f", 0.0535, 0.0218, 0.9197], ["H", "8f", 0.065, 0.0359, 0.6279], ["H", "8f", 0.0838, 0.4404, 0.9403], ["H", "8f", 0.145, 0.5026, 0.7994], ["H", "8f", 0.1375, 0.4378, 0.6971], ["H", "8f", 0.199, 0.0685, 0.8273], ["H", "8f", 0.2173, 0.215, 0.7826], ["P", "8f", 0.1999, 0.2368, 0.5426], ["O", "8f", 0.0074, 0.0422, 0.6469], ["O", "8f", 0.0818, 0.3335, 0.937], ["O", "8f", 0.0952, 0.4597, 0.7338], ["O", "8f", 0.1831, 0.1727, 0.8232], ["S", "8f", 0.0642, 0.326, 0.4471], ["S", "8f", 0.1885, 0.0209, 0.5653], ["S", "8f", 0.2222, 0.1633, 0.316]], "relaxed_in": "r²SCAN+rVV10", "starting_structure": "a measured one from the Crystallography Open Database"}, "values": {"host_band_gap_eV": 4.47, "stable_charges": [1, -1], "transition_levels": [{"charges": "+1/-1", "above_valence_band_eV": 2.12, "below_conduction_band_eV": 2.35}], "formation_energy_with_fermi_level_at_valence_band_top_eV": {"+1": -0.14, "0": 2.47, "-1": 4.1}, "formation_energy_with_fermi_level_in_mid_gap_eV": 1.86, "growth_for_these_energies": {"chemical_potentials_from_elements_at_0_K_eV": {"F": -4.44, "O": -3.29}, "in_equilibrium_with": ["the phases into which the crystal would decompose, in its place", "solid H₂S from the Materials Project", "solid CaHPO₄ from the Materials Project", "solid Na₂HPO₄ from the Materials Project", "solid Na₄P₂S₆ from the Materials Project", "solid Ca₅(PO₄)₃F from the Materials Project", "solid NaH₂PO₄ from the Materials Project"]}, "capture_of_a_carrier": {"charge_before": 0, "captures": "hole", "zero_phonon_line_eV": 2.62, "relaxation_energy_eV": 1.38, "mean_phonon_energy_meV": 55, "huang_rhys_factor": 25.1, "classical_barrier_to_nonradiative_capture_eV": 0.28, "emission_peak_if_radiative_eV": 1.23, "emission_width_at_300_K_eV": 0.73}}, "ground_state": {"method": "r²SCAN+rVV10", "program": "our DFT code", "energy_above_hull_meV_per_atom": 12, "magnetic_order": "none"}, "notes_on_the_results": {"notes": ["Aligned by the mean electrostatic potential, HSE06's valence-band top lies 0.42 eV below r²SCAN+rVV10's, and its conduction-band bottom 0.34 eV above r²SCAN+rVV10's, whose gap is 3.71 eV with the supercell's settings. Unless it is said below, a deep level stays put while those edges move, so its depth changes by that edge's shift.", "The level (+1/−1) takes more than one electron at once (negative U), and there the charge 0 lies 0.50 eV higher.", "At a charge of +1, it has 1 H at 1.01 Å, where O had 2 H at 0.98 Å (of which 1 H is now 1.92 Å away), and lies 0.3 Å off the site, and 2 H atoms have moved 0.8 Å away from the defect's site. At a charge of −1, it has 1 Ca at 2.13 Å, 1 Na at 2.14 Å and 1 H at 2.41 Å, where O had 2 H at 0.98 Å (of which 1 H is now 2.85 Å away), and lies 0.3 Å off the site, and one H atom has moved 2.7 Å off its site.", "By these energies the crystal can't form from H₂ and O₂ at 1000 K and 1 bar (−0.71 eV for H and −1.10 eV for O), so, of the growths that its competing phases allow, the one that needs the least of those gases is taken, whether or not it is the best. These energies put the crystal 12 meV per atom above its competing phases of other formulas, which is within the functional's error, so it is taken as level with them, which narrows the chemical potentials' range or fixes them.", "At a charge of 0 the defect can capture a hole from the valence-band top, which frees 2.62 eV. The atoms then move, by 4.3 amu^½ Å in mass-weighted distance, and give 1.38 eV to phonons, so the emission peaks at 1.23 eV. Of that relaxation, 0.21 eV is the correction for the cell's size, mostly for the ions' polarisation beyond it. The motion and its forces are only those within the cell. By the forces that set off that motion, the phonons' mean energy is 55 meV, and so the Huang–Rhys factor is 25. That makes the band 0.65 eV wide at half its height in the cold, and 0.73 eV at 300 K. The two states' parabolas cross 0.28 eV up, which is the classical barrier to capture without light. Any error in HSE06's gap passes into these energies. This capture is at the level (+1/0), 2.62 eV above the valence-band top and 1.86 eV below the conduction-band bottom. That isn't among the levels above, since the state at a charge of 0 misses being stable by 0.50 eV where it comes nearest. In that state, with one unpaired electron and 70% of the atoms' spin on one S and one P, it has 1 H at 1.04 Å, where O had 2 H at 0.98 Å (of which 1 H is now 2.01 Å away), and lies 0.3 Å off the site, and one H atom has moved 0.8 Å away from the defect's site. Stiff modes rule the phonons' mean energy, so the Huang–Rhys factor is a lower bound. The hole is taken from its band's edge, though by this method it first traps itself in this crystal, by 0.50 eV, which would lower the zero-phonon line by as much. In our tests in GaN, this method's emission peaks were 0.15 to 0.9 eV too low.", "It didn't settle on every site, so a lower one may have been missed.", "With the Fermi level less than 0.14 eV above the valence-band top, or less than 0.38 eV below the conduction-band bottom, its energy is below zero, so it would form until it had pushed the Fermi level back.", "Only the nearest neighbours are listed, so longer bonds may be left out. HSE06 often makes so wide a gap too narrow, by a few tenths of an eV or, in the widest, by over 2 eV, so levels may lie further from one edge or both than is given, and one just inside the true gap may be missed. The edges' error also passes into the formation energies of charged states, and of those with a shallow or localised carrier."], "on_the_method": {"known_error": "Twenty donors' levels were 0.15 eV from measured ones on average, but the seven deeper than 0.1 eV were 0.4 off and the worst 1.4; formation energies were 0.5 eV off for Schottky and Frenkel pairs, nearly all in halides, and a like calculation of neutral oxygen vacancies was 0.8 eV off."}}, "run_times": {"this_property": ["Our DFT code, r²SCAN single point, 2 runs (70 atoms): 6 s (15 k-points) and 23 s (63 k-points) on 16 vCPUs (AMD EPYC).", "Our DFT code, r²SCAN single point with band energies, 4 runs (70 atoms): from 25 s (15 k-points, bands at 30 k-points) to 36 s (15 k-points, bands at 59 k-points) on 16 vCPUs, summing to 1.9 min.", "Our DFT code, HSE06 single point with band energies (70 atoms, 9 k-points, bands at 4 k-points): 3.7 min on 32 vCPUs (Intel Xeon).", "Our DFT code, r²SCAN DFPT Γ-point phonons, permittivity and Born charges with their ground state (70 atoms, 15 k-points, further k-points of its own for the field's response): 3.0 min on 16 vCPUs (Intel Xeon).", "pydefect, finite-size charge corrections, 32 runs: 2 to 4 s each on 4 vCPUs (AMD EPYC), summing to 93 s.", "Its runs, timed or not, include those on the perfect crystal, and any on an element, but not those behind its hull of competing phases."]}}